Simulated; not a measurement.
{"formula": "CaSc4Ni5", "space_group": "P4/mmm", "property": "relaxed structure and formation energy", "method": {"name": "r²SCAN", "program": "dft", "known_error": "On alloys and other crystals with few anions or none in our tests, it missed measured formation enthalpies by 0.05 eV per atom and volumes by 1.5% on average. Its competing phases and elements may have used any of our builds. Put on one zero, their energies agreed within 0.13 meV per atom in nine of ten, but about one magnetic run in fifty ended in another state."}, "notes": ["A learned potential took the relaxation's first steps, and DFT finished it. No distortion of lower symmetry was looked for, except any that an order of spins or orbitals brings, so the crystal may be unstable against one.", "The hull is built from a list of measured and predicted phases of these elements, in the same method. Most of those were relaxed by a learned potential and then loosely by DFT, which in a few left the potential's cell as it was.", "In our tests the cohesive energies of 22 transition metals missed by 0.4 eV per atom on average, and a compound carries its elements' errors in proportion.", "The states at the Fermi level are averaged over about 0.1 eV.", "A label such as Sc1 counts that element's sites, in the structure's order.", "The formation energy is relative to fcc Ca, hcp Sc (ferromagnetic in r²SCAN, unlike the real metal; the moments lower that metal by about 40 meV per Sc atom) and ferromagnetic fcc Ni.", "Our list of phases has no other structure of this formula, so none was compared."], "structure": {"cell": {"a": 3.183, "c": 16.135}, "sites": [["Ca", "1a", 0, 0, 0], ["Sc", "2g", 0, 0, 0.2104], ["Sc", "2g", 0, 0, 0.404], ["Ni", "1d", 0.5, 0.5, 0.5], ["Ni", "2h", 0.5, 0.5, 0.1274], ["Ni", "2h", 0.5, 0.5, 0.3103]], "relaxed_in": "r²SCAN", "before_relaxation": {"source": "a calculated one from the Alexandria database", "space_group": "P4/mmm", "cell": {"a": 3.201, "c": 16.281}, "sites": [["Ca", "1a", 0, 0, 0], ["Sc", "2g", 0, 0, 0.209], ["Sc", "2g", 0, 0, 0.4037], ["Ni", "1d", 0.5, 0.5, 0.5], ["Ni", "2h", 0.5, 0.5, 0.1255], ["Ni", "2h", 0.5, 0.5, 0.3095]]}}, "values": {"formation_energy_eV_per_atom": -0.368, "energy_above_hull_meV_per_atom": 58, "cohesive_energy_eV_per_atom": 4.51, "band_gap_eV": 0.0, "states_at_fermi_level_per_eV_per_atom": 0.58, "unenhanced_sommerfeld_coefficient_mJ_per_K2_per_mol_of_atoms": 1.38, "density_g_per_cm3": 5.22, "volume_Å3_per_atom": 16.34, "magnetic_order": "none", "dimensions_of_bonding": 3, "is_polar": false, "nearest_neighbours_Å": {"Sc–Ni": 2.62, "Ca–Ni": 3.05}, "neighbours": {"Ca": "8 Ni at 3.05 Å, 4 Ca at 3.18 Å and 2 Sc at 3.39 Å", "Sc1": "8 Ni (4 at 2.62 and 4 at 2.77 Å), 5 Sc (1 at 3.12 and 4 at 3.18 Å) and 1 Ca at 3.39 Å", "Sc2": "8 Ni (4 at 2.71 and 4 at 2.73 Å) and 6 Sc (1 at 3.10, 1 at 3.12 and 4 at 3.18 Å)", "Ni1": "8 Sc at 2.73 Å and 6 Ni (2 at 3.06 and 4 at 3.18 Å)", "Ni2": "4 Sc at 2.62 Å, 5 Ni (1 at 2.95 and 4 at 3.18 Å) and 4 Ca at 3.05 Å", "Ni3": "8 Sc (4 at 2.71 and 4 at 2.77 Å) and 6 Ni (1 at 2.95, 1 at 3.06 and 4 at 3.18 Å)"}, "lowest_mixture_of_other_formulas": [{"formula": "ScNi", "space_group": "Pm-3m", "share_of_atoms": 0.6, "formation_energy_eV_per_atom": -0.466, "structure_is_from": "the Materials Project"}, {"formula": "ScNi2", "space_group": "Fd-3m", "share_of_atoms": 0.3, "formation_energy_eV_per_atom": -0.488, "structure_is_from": "the Materials Project"}, {"formula": "Ca", "share_of_atoms": 0.1}], "energy_above_that_mixture_meV_per_atom": 58}, "notes_on_the_results": {"notes": ["No lower state came from starting with parallel spins."]}, "run_times": {"relaxation_and_ground_state": ["The learned potential PET-OMat, first guess at the structure, which DFT may not use (10 atoms): 12 s on 4 vCPUs (Intel Xeon).", "r²SCAN single point, 5 runs (10 atoms): from 12 s (256 k-points, light settings) to 22 s (256 k-points, spin-polarised, light settings) on 4 vCPUs (AMD EPYC), summing to 90 s.", "r²SCAN relaxation (10 atoms, 256 k-points, 5 steps): 10 s on 16 vCPUs (AMD EPYC).", "r²SCAN single point with band energies (10 atoms, 288 k-points, bands at 162 k-points): 11 s on 16 vCPUs (AMD EPYC).", "Together these used 12 vCPU-minutes."]}}